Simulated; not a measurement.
{"material": "bilayer Ta₂Se", "family": "van der Waals bilayers", "design": {"layer": "Ta2Se"}, "joint": "bilayer Ta₂Se", "method": "Two layers in vacuum, at 0 K, with their atoms and lattice relaxed in r²SCAN+rVV10 (PAW, 500 eV, and 700 eV for the lattice). They are also pressed up to 1.2 Å closer and relaxed again, and the lower minimum is kept. Stiffnesses are those between the layers' centres of mass, with each plane of atoms free to move as a whole, and that for shear is the mean of two directions. The parted layers keep the joint's lattice. Where a crystal has two unlike gaps that alternate, only one is calculated. Band gaps are found on a k-mesh, where any spin–orbit shift is r²SCAN's, and any shift to HSE06 is interpolated from a mesh that may be coarser. Energies and forces have no spin–orbit coupling or dipole correction. No other stacking, magnetic order or charge-density wave is sought.", "check_against_measurements": {"summary": "Against the shear modes of few-layer graphene, hBN and 18 stacks of chalcogenides, measured by Raman scattering or pump and probe, the mean shear stiffness was 38% off in a change between two of them, and it met the check's bar only without Bi₂Te₃ (Zhao et al., 2014), which had been set aside beforehand. It was too low in every case, and by 26 to 62% in the tellurides, among them MnBi₂Te₄ (Bartram et al., 2022), the only magnet or ternary, and one crystal's softer direction was threefold off (Froehlicher et al., 2017). Against breathing modes the normal stiffness was too low in 17 of 20 crystals, and most of its error is from Bi₂Te₃ and MnBi₂Te₄, whose measurements others contradict. The gap was 0.15 Å wider on average than 26 bulk crystals' (Crystallography Open Database), or 0.08 Å without the four whose outermost atoms are pnictogens. The work of separation missed its bar, and at 0.19 J/m² off in a change did no better than predicting none.", "properties": {"shear stiffness": {"bar": "met", "least_change_taken_as_resolved": "40%"}, "normal stiffness": {"bar": "missed, with an error in a change of 76% on all 20 crystals, against a bar of 28%, and 104% for predicting no change", "least_change_taken_as_resolved": "80%"}, "gap between the layers": {"bar": "missed, with an error in a change of 0.33 Å, against a bar of 0.15, and 0.64 for predicting no change", "least_change_taken_as_resolved": "0.35 Å"}}, "failed": {"work of separation": "an error in a change of 0.19 J/m², against a bar of 0.10 and 0.19 for predicting no change"}}, "start": "The layers began as they lie in a library's structure of the crystal, which a learned potential had relaxed. Their gap began at 3.03 Å. Once relaxed, they were pressed 1.0 Å closer and relaxed again, which led to the same energy, within 0.002 J/m².", "spins": "The calculation has no spin polarisation.", "k_mesh": [16, 16], "values": {"normal_stiffness_GPa_per_nm": 72.3, "breathing_mode_per_cm": 17.7, "breathing_mode_share_of_rigid_motion": 1.0, "shear_stiffness_GPa_per_nm": 32.9, "shear_modes_per_cm": [11.8, 11.8], "gap_between_outermost_nuclei_angstrom": 2.776, "nearest_atoms": "Se–Se", "nearest_distance_angstrom": 3.66, "work_of_separation_J_per_m2": 0.547, "rigid_pull_angstrom_and_J_per_m2": [[-0.348, 0.0733], [-0.168, 0.0146], [0.012, 0.0001], [0.192, 0.0139], [0.372, 0.045], [0.552, 0.0854], [0.732, 0.1295], [0.912, 0.1737], [1.092, 0.2157]], "one_layer_as_it_lies_in_the_joint": {"method": "HSE06 plus r²SCAN's spin–orbit shift", "band_gap_eV": 0}, "bilayer": {"method": "HSE06 plus r²SCAN's spin–orbit shift", "band_gap_eV": 0}}, "structure_before_relaxing": {"lattice_angstrom": [[3.3826, 0.0, 0.0], [0.0, 3.3826, 0.0], [0.0, 0.0, 32.4]], "symbols": ["Ta", "Ta", "Se", "Ta", "Ta", "Se", "Ta", "Ta", "Se", "Ta", "Ta", "Se"], "positions_angstrom": [[1.691, 0.0, 8.694], [0.0, 1.691, 10.32], [0.0, 1.691, 7.476], [1.691, 0.0, 11.842], [0.0, 1.691, 13.468], [1.691, 0.0, 14.687], [1.691, 0.0, 18.932], [0.0, 1.691, 20.558], [0.0, 1.691, 17.713], [1.691, 0.0, 22.08], [0.0, 1.691, 23.706], [1.691, 0.0, 24.924]], "layer": [0, 0, 0, 0, 0, 0, 1, 1, 1, 1, 1, 1]}, "structure": {"lattice_angstrom": [[3.3648, 0.0, 0.0], [0.0, 3.3648, 0.0], [0.0, 0.0, 32.4]], "symbols": ["Ta", "Ta", "Se", "Ta", "Ta", "Se", "Ta", "Ta", "Se", "Ta", "Ta", "Se"], "positions_angstrom": [[1.682, 0.0, 8.824], [0.0, 1.682, 10.441], [0.0, 1.682, 7.594], [1.682, 0.0, 11.966], [0.0, 1.682, 13.599], [1.682, 0.0, 14.806], [1.682, 0.0, 18.789], [0.0, 1.682, 20.422], [0.0, 1.682, 17.582], [1.682, 0.0, 21.947], [0.0, 1.682, 23.564], [1.682, 0.0, 24.794]], "layer": [0, 0, 0, 0, 0, 0, 1, 1, 1, 1, 1, 1]}, "run_times": ["r²SCAN+rVV10 relaxation of the lattice in the DFT code, 2 runs (12 atoms): 56 to 83 s each on 16 vCPUs (AMD EPYC).", "r²SCAN+rVV10 relaxation (12 atoms): 10 s on 16 vCPUs (AMD EPYC).", "r²SCAN+rVV10 relaxation, 2 runs (6 atoms): 27 s each on 4 vCPUs (Intel Xeon).", "r²SCAN+rVV10 single points, 7 runs (12 atoms): 38 to 432 s each on 16 vCPUs (AMD EPYC).", "r²SCAN+rVV10 band edges, 4 runs (6 to 12 atoms): 4 to 20 s each on 16 vCPUs (AMD EPYC, Intel Xeon).", "r²SCAN spin–orbit band edges, 2 runs (6 to 12 atoms): 73 to 97 s each on 16 vCPUs (AMD EPYC, Intel Xeon).", "HSE06 band edges, 2 runs (6 to 12 atoms): 25 to 126 s each on 16 vCPUs (AMD EPYC, Intel Xeon)."]}